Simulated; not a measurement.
{"material": "amorphous Sr₀.₇Si₀.₃O₁.₃ on GaN", "family": "amorphous insulators on GaN and silicon carbide", "design": {"channel": "GaN", "host": "Sr", "guest": "Si", "share": 0.3, "nitrogen": 0}, "what": "one cell of amorphous Sr₀.₇Si₀.₃O₁.₃", "formula": "Sr32O60Si14", "method": "Quenched from the melt with the learned potential PET-MAD, which also gave the vibrations, and relaxed with its cell in r²SCAN (our DFT code). The gap with vibrations is from one snapshot, so its difference from the gap at rest is noisy. A gap is at Γ. It passes over one filled level for every 20 anions, and up to as many empty ones that are spread over fewer than ten atoms. Our DFT code is version 0.2.0, and VASP is version 6.6.1, in our patched build r10. PET-MAD gives forces in two ways, as the gradient of its energy and by a quicker direct prediction, which needn't agree with it. This cell was quenched with the gradient, and the glasses in the method's own check against measurements with the direct forces. The optical permittivity is from r²SCAN in VASP.", "check_against_measurements": {"summary": "Barriers for holes were compared with 18 photoemission values from three groups, mostly of simple oxides on GaN. A change of insulator within one group's values was 0.63 eV off, against 1.03 eV for predicting no change, but among the metal oxides alone it was hardly better than predicting no change. Barriers for electrons failed the same check (1.6 eV off, no better than no change), and oxynitrides, the interface's own dipole and the other properties are unchecked.", "properties": {"barrier for holes": {"bar": "missed, with an error in a change of 0.63 eV, where 0.5 was allowed and predicting no change gives 1.03", "least_change_taken_as_resolved": "0.65 eV"}}, "failed": {"barrier for electrons": "an error in a change of 1.63 eV, against a bar of 0.50 and 1.60 for predicting no change"}}, "known_limit": "Against 12 measured cases on GaN and SiC, ten of this method's conduction edges were within about 0.8 eV, as often high as low. MgO's was about 3 eV too low, and that of an oxide of Al and Ti 1.5 eV too high. So a change in the barrier for electrons between insulators was no better than predicting none.", "caveats": ["By our own rule, a cell is partly crystallised if its cations' strongest Bragg peak is over half a perfect crystal's. Glassy ones have 0.15 to 0.4 of it, and some lie between.", "The hybrid's gaps of these glasses can miss those of real films by about 2 eV either way. Silica's is 9.9 eV against a measured 8.9 (Afanas'ev and Stesmans, 2000), and MgO's barriers on GaN are 2.3 eV for holes and 0.1 for electrons, against a measured 1.2 and 2.8 (Supardan and colleagues, 2019)."], "quench_ps": 13.8, "partly_crystallised": false, "density_g_cm3": 3.772, "optical_permittivity_zz": 2.746, "gap_ev": {"r2scan": 3.244, "hse06": 4.232, "dielectric_dependent_pbe0": 5.962, "dielectric_dependent_pbe0_with_vibrations": 5.761}, "cations": {"Si": {"anions_around": 4.0, "median_bond_angstrom": 1.637}, "Sr": {"anions_around": 5.75, "median_bond_angstrom": 2.532}}, "largest_force_left_ev_angstrom": 0.049, "structure_from_learned_potential": {"lattice_angstrom": [[12.301, 0.0, 0.0], [0.0, 12.301, 0.0], [0.0, 0.0, 12.301]], "sites_fractional": [["Si", 0.7107, 0.7452, 0.4666], ["O", 0.591, 0.3288, 0.355], ["O", 0.3333, 0.5795, 0.1519], ["Si", 0.9313, 0.1492, 0.4828], ["Sr", 0.099, 0.0392, 0.7561], ["O", 0.1652, 0.3664, 0.1861], ["O", 0.6329, 0.8813, 0.2324], ["Sr", 0.3159, 0.6277, 0.5274], ["O", 0.8197, 0.7724, 0.3983], ["O", 0.6845, 0.2727, 0.8199], ["O", 0.945, 0.634, 0.203], ["O", 0.0322, 0.1677, 0.3986], ["O", 0.6447, 0.7824, 0.0455], ["O", 0.5841, 0.1841, 0.656], ["Sr", 0.0563, 0.7326, 0.6717], ["Si", 0.2358, 0.8296, 0.2845], ["Sr", 0.7461, 0.7119, 0.2258], ["O", 0.7074, 0.9123, 0.7544], ["Si", 0.3263, 0.8522, 0.6549], ["Sr", 0.3656, 0.3506, 0.4716], ["O", 0.698, 0.371, 0.6263], ["Si", 0.4813, 0.4996, 0.6935], ["Sr", 0.6833, 0.0635, 0.1769], ["Sr", 0.6444, 0.0666, 0.8382], ["Sr", 0.6985, 0.3761, 0.1841], ["O", 0.0873, 0.7092, 0.8728], ["O", 0.3835, 0.7163, 0.988], ["Sr", 0.168, 0.5374, 0.2726], ["O", 0.5484, 0.2362, 0.1569], ["O", 0.9138, 0.4369, 0.8151], ["O", 0.2243, 0.478, 0.4476], ["O", 0.0219, 0.8533, 0.5286], ["Sr", 0.0062, 0.7511, 0.3703], ["Si", 0.5621, 0.8438, 0.1273], ["O", 0.2959, 0.2411, 0.6009], ["Sr", 0.8085, 0.3704, 0.9563], ["O", 0.2837, 0.0882, 0.0393], ["O", 0.7717, 0.0308, 0.997], ["O", 0.9786, 0.8767, 0.7951], ["Sr", 0.6838, 0.1907, 0.4818], ["Si", 0.0508, 0.8325, 0.8991], ["O", 0.9778, 0.8271, 0.0098], ["Si", 0.9023, 0.513, 0.2403], ["Sr", 0.5989, 0.6171, 0.9484], ["Sr", 0.845, 0.9249, 0.5844], ["Sr", 0.8843, 0.2558, 0.7138], ["O", 0.875, 0.2661, 0.5121], ["Sr", 0.0939, 0.9683, 0.0974], ["O", 0.2517, 0.7456, 0.6844], ["O", 0.9946, 0.5462, 0.6531], ["Sr", 0.2631, 0.6308, 0.8515], ["Sr", 0.7835, 0.5571, 0.7213], ["Si", 0.6207, 0.3015, 0.7067], ["O", 0.9847, 0.4594, 0.3276], ["Sr", 0.0592, 0.3796, 0.4953], ["O", 0.3388, 0.2895, 0.9576], ["O", 0.3221, 0.9222, 0.3225], ["O", 0.2506, 0.9591, 0.6287], ["O", 0.7875, 0.2209, 0.0882], ["O", 0.4854, 0.5005, 0.5606], ["O", 0.2471, 0.1435, 0.8286], ["O", 0.4065, 0.8124, 0.5559], ["O", 0.9625, 0.1035, 0.0933], ["O", 0.2672, 0.7914, 0.1564], ["O", 0.1245, 0.4923, 0.8312], ["O", 0.7327, 0.6651, 0.5702], ["O", 0.8936, 0.183, 0.8984], ["O", 0.7782, 0.5222, 0.2893], ["O", 0.4101, 0.8873, 0.7532], ["Sr", 0.3844, 0.0643, 0.2027], ["O", 0.4468, 0.1146, 0.8938], ["Sr", 0.6595, 0.4992, 0.4602], ["Sr", 0.0092, 0.2719, 0.2114], ["Sr", 0.7987, 0.8435, 0.9138], ["O", 0.4748, 0.7515, 0.1777], ["Sr", 0.3565, 0.9141, 0.9395], ["Sr", 0.9631, 0.6052, 0.9882], ["O", 0.6301, 0.4463, 0.0226], ["O", 0.8329, 0.0697, 0.4419], ["O", 0.7915, 0.641, 0.8982], ["O", 0.6218, 0.6851, 0.3875], ["O", 0.391, 0.2539, 0.2959], ["O", 0.1178, 0.8908, 0.279], ["O", 0.6584, 0.8582, 0.5122], ["Si", 0.3246, 0.1591, 0.9343], ["Sr", 0.5357, 0.2961, 0.9555], ["O", 0.8945, 0.4377, 0.1292], ["O", 0.2245, 0.7229, 0.3608], ["Sr", 0.2494, 0.3401, 0.7627], ["O", 0.1535, 0.915, 0.9141], ["Si", 0.8598, 0.1311, 0.0149], ["O", 0.5122, 0.3741, 0.742], ["Sr", 0.5785, 0.7893, 0.679], ["Si", 0.521, 0.2368, 0.2881], ["Sr", 0.5027, 0.8533, 0.3864], ["Si", 0.3635, 0.7015, 0.1177], ["O", 0.0603, 0.3439, 0.6912], ["O", 0.5007, 0.9506, 0.0813], ["O", 0.3552, 0.5152, 0.7261], ["O", 0.5636, 0.5868, 0.7504], ["Si", 0.0276, 0.4597, 0.749], ["Sr", 0.3894, 0.1025, 0.6817], ["O", 0.5572, 0.1166, 0.3325], ["Sr", 0.1365, 0.9964, 0.4663], ["Sr", 0.3357, 0.3737, 0.1353], ["O", 0.977, 0.0958, 0.5998]]}, "structure_after_r2scan": {"lattice_angstrom": [[12.43, -0.312, -0.102], [-0.312, 12.236, 0.466], [-0.102, 0.466, 12.06]], "sites_fractional": [["Si", 0.7401, 0.7713, 0.4578], ["O", 0.574, 0.3252, 0.3666], ["O", 0.3353, 0.5589, 0.1567], ["Si", 0.922, 0.156, 0.4959], ["Sr", 0.1174, 0.0459, 0.7115], ["O", 0.1549, 0.3557, 0.2054], ["O", 0.6105, 0.8879, 0.2197], ["Sr", 0.3025, 0.6258, 0.5303], ["O", 0.8165, 0.821, 0.3533], ["O", 0.6702, 0.2612, 0.8299], ["O", 0.9349, 0.6385, 0.2061], ["O", 0.0297, 0.1771, 0.4209], ["O", 0.6566, 0.7701, 0.0485], ["O", 0.5627, 0.2118, 0.646], ["Sr", 0.0453, 0.744, 0.6485], ["Si", 0.2466, 0.8239, 0.2626], ["Sr", 0.7431, 0.6978, 0.2217], ["O", 0.701, 0.9371, 0.7608], ["Si", 0.3282, 0.8585, 0.6381], ["Sr", 0.3603, 0.3444, 0.4756], ["O", 0.7028, 0.3886, 0.6425], ["Si", 0.483, 0.5107, 0.6882], ["Sr", 0.7586, 0.0116, 0.2671], ["Sr", 0.6278, 0.0535, 0.8873], ["Sr", 0.6928, 0.36, 0.1938], ["O", 0.0799, 0.7123, 0.8583], ["O", 0.3823, 0.6993, 0.9767], ["Sr", 0.1649, 0.5341, 0.2699], ["O", 0.5146, 0.2549, 0.1641], ["O", 0.9109, 0.4472, 0.8226], ["O", 0.226, 0.4727, 0.4501], ["O", 0.0355, 0.8887, 0.5049], ["Sr", 0.0062, 0.7806, 0.3512], ["Si", 0.5656, 0.8328, 0.1092], ["O", 0.2656, 0.2354, 0.6089], ["Sr", 0.807, 0.3594, 0.9659], ["O", 0.2879, 0.0704, 0.0487], ["O", 0.7657, 0.014, 0.0356], ["O", 0.9726, 0.8802, 0.7737], ["Sr", 0.6758, 0.1832, 0.4911], ["Si", 0.0475, 0.8352, 0.8802], ["O", 0.9818, 0.8291, 0.9963], ["Si", 0.8977, 0.5109, 0.2459], ["Sr", 0.6063, 0.6156, 0.9377], ["Sr", 0.8489, 0.9302, 0.6098], ["Sr", 0.8719, 0.2484, 0.7312], ["O", 0.8626, 0.2696, 0.5137], ["Sr", 0.0951, 0.991, 0.0691], ["O", 0.2417, 0.7558, 0.6697], ["O", 0.0081, 0.5476, 0.6498], ["Sr", 0.2532, 0.6321, 0.8403], ["Sr", 0.7932, 0.5731, 0.7127], ["Si", 0.6152, 0.3114, 0.7139], ["O", 0.982, 0.4566, 0.3335], ["Sr", 0.0618, 0.3735, 0.5056], ["O", 0.327, 0.2832, 0.9639], ["O", 0.3482, 0.9031, 0.2949], ["O", 0.268, 0.9701, 0.5956], ["O", 0.7847, 0.2089, 0.1209], ["O", 0.4805, 0.5044, 0.5537], ["O", 0.2442, 0.136, 0.8341], ["O", 0.4112, 0.8106, 0.5516], ["O", 0.948, 0.0861, 0.1355], ["O", 0.274, 0.7707, 0.141], ["O", 0.1259, 0.4839, 0.8387], ["O", 0.8125, 0.7224, 0.5627], ["O", 0.8844, 0.1799, 0.9309], ["O", 0.7744, 0.5094, 0.2947], ["O", 0.4053, 0.8937, 0.7441], ["Sr", 0.4442, 0.0405, 0.1752], ["O", 0.4433, 0.1231, 0.9024], ["Sr", 0.6548, 0.4867, 0.4601], ["Sr", 0.992, 0.2712, 0.2281], ["Sr", 0.8025, 0.8537, 0.9164], ["O", 0.4806, 0.732, 0.1667], ["Sr", 0.3393, 0.8994, 0.9319], ["Sr", 0.9535, 0.6101, 0.9869], ["O", 0.6429, 0.4441, 0.0202], ["O", 0.8286, 0.0745, 0.4441], ["O", 0.7913, 0.6555, 0.8857], ["O", 0.6551, 0.6806, 0.4064], ["O", 0.3821, 0.2173, 0.3275], ["O", 0.141, 0.8991, 0.2473], ["O", 0.6682, 0.8682, 0.4995], ["Si", 0.3215, 0.153, 0.9411], ["Sr", 0.5227, 0.3089, 0.9578], ["O", 0.8896, 0.4413, 0.1336], ["O", 0.2159, 0.7217, 0.3526], ["Sr", 0.2393, 0.3384, 0.7702], ["O", 0.1501, 0.9214, 0.8875], ["Si", 0.8484, 0.1201, 0.0504], ["O", 0.5156, 0.3878, 0.751], ["Sr", 0.5759, 0.813, 0.6772], ["Si", 0.5089, 0.2276, 0.3002], ["Sr", 0.5054, 0.8168, 0.3798], ["Si", 0.3667, 0.6819, 0.1099], ["O", 0.0465, 0.3395, 0.7083], ["O", 0.5078, 0.9241, 0.0296], ["O", 0.3602, 0.524, 0.7266], ["O", 0.5716, 0.6025, 0.7303], ["Si", 0.0256, 0.4589, 0.7561], ["Sr", 0.3879, 0.111, 0.6877], ["O", 0.5751, 0.116, 0.3286], ["Sr", 0.1635, 0.02, 0.4244], ["Sr", 0.322, 0.3481, 0.1508], ["O", 0.9504, 0.1064, 0.6236]]}, "run_times": ["r²SCAN and HSE06 on the channel's crystal in our DFT code (4 atoms): 11 s on 16 vCPUs (Intel Xeon).", "melt and quench of the insulator on the channel with PET-MAD, 10 runs (292 atoms): 533 to 1,577 s each on 16 vCPUs (AMD EPYC, Intel Xeon).", "r²SCAN relaxation of the stack in our DFT code, 10 runs (382 atoms): 424 to 1,508 s each on 16 vCPUs (AMD EPYC, Intel Xeon).", "melt, quench and vibrations of the glass with PET-MAD, on its energy's gradient, 6 runs (106 atoms): 2,519 to 3,505 s each on 4 vCPUs (AMD EPYC).", "r²SCAN relaxation of the glass in our DFT code, 6 runs (106 atoms): 272 to 932 s each on 16 vCPUs (AMD EPYC, Intel Xeon).", "levels of the glass in our DFT code, once with HSE06 and twice with dielectric-dependent PBE0, 6 runs (106 atoms): 210 to 1,200 s each on 16 vCPUs (AMD EPYC, Intel Xeon)."]}